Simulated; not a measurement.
{"step": "Si–F + H₂O → Si–OH + HF", "site": "a dangling bond on Si, backed by three Si (a centre of the Pb family)", "place": "0.9 Å into the Si from interface 1, Si(001) under SiO₂", "stack": "SiO₂ on Si(001)", "series": ["water at one passivated site (at H132, a dangling bond on Si, backed by three Si (a centre of the Pb family)) in a stack of SiO₂ on Si(001), by the passivant", "the step X–F + H₂O → X–OH + HF (X is the site's own atom), at the dangling bonds in a stack of SiO₂ on Si(001)"], "model": "The clean cell has 258 atoms and is 12.2 × 12.2 Å in the plane. It repeats 18 Å of Si and 12 Å of amorphous SiO₂, with no vacuum. In the plane the Si has r²SCAN's lattice constant (a = 5.444 Å). The film is one small, fully bonded network of about 2.3 g/cm³, which stands in for the glass. The channel's atoms with one, two and three bonds to O number 2, 6 and 2 at interface 1, and 4, 5 and 2 at interface 2. The cell is one of 48 networks that were annealed by switching bonds under a model of springs, with six H atoms on chosen sorts of site. The learned potential PET-MAD relaxed the lowest, and r²SCAN chose among eight for a low energy, a clean gap, a small field in the channel and a usual density. The cell was aged until 47 anneals and pushes with PET-MAD proposed nothing that r²SCAN put 0.01 eV lower. r²SCAN then relaxed its atoms and its period. A real interface has many local structures, and this is only one.", "method": "Plane-wave PAW DFT in our DFT code, with waves that fade out about a cutoff of 510 eV and end at 561, the one k-point (¼, ¼, ¼) and 0.01 eV of Gaussian smearing. A model of springs sketched routes for this step, with its possible partners and the sides from which they meet. A learned potential followed those, and proposed 4 routes. The meta-GGA r²SCAN took a single point at each one's top, and relaxed the ends of each, with all atoms free in a fixed lattice. It ran a climbing-image nudged elastic band of five inner images on 2 of them, and the one with about the lowest top is given, with a preference for the named bonds and for low ends. The screened hybrid HSE06 then relaxed that route's ends and band again. The values in the double range-separated hybrid HISS are single points on HSE06's structures. The values in r²SCAN+rVV10 and the GGA RPBE are single points on r²SCAN's structures. The periodic images of each stage's fitted dipole are removed by this study's own model of layered dielectrics. Every functional's start, top and end were solved with a search for lower electronic states. This is one step at one site of one model, and another mechanism can be lower. The energies have no vibrations, tunnelling or temperature.", "known_errors": "Against 10 measured activation energies of H₂'s reaction with dangling bonds and of the H's loss, with zero-point terms, HSE06 was 0.35 eV off on average (16% of their size). That missed our marks, but beat predicting no change between like cases. The others' mean misses were: HISS 0.36 eV (17%), r²SCAN 0.39 eV (18%). At the Si and Ge of a channel, its barriers counted from H₂ in the gas were on average 0.33 eV too low (21%), and its energies to free an H atom 0.48 eV too high (18%). Some of the measured barriers count from H₂ dissolved in the oxide, which could move that first error by 0.1 eV (6%) either way. Those are all in Si, SiGe, SiC or SiO₂, and no other material's, passivant's or step's energy was checked. In 162 cases drawn at random, a wider search from another seed found a top over 0.1 eV lower in r²SCAN for 11, by up to 1.05 eV (65% of its barrier). In 124 cases, VASP's r²SCAN barrier on the same structures differed by 0.01 eV on average (0.9%). A site alone was relaxed once from the clean stack's structure, with no search for lower forms. ", "notes": ["In r²SCAN another route's start, with the reactants placed otherwise, lies 0.37 eV under this one's, so the barrier from there is that much higher.", "In r²SCAN another route's end, with the products placed otherwise, lies 0.08 eV under this one's, so the barrier from there is that much higher."], "conventions": "The reaction energy is the end's less the start's. Each is this route's own local minimum, with the reactants or the products side by side, and their lowest form can lie well under it. Atoms keep their numbers in the clean stack, but for added ones and the site's own H, which follow those, and z runs across the layers. Each near atom is given in one periodic image, so a bond may cross the cell's edge. An IAO charge is an atom's charge in our DFT code's intrinsic atomic orbitals.", "bonds_in_HSE06": {"broken": ["Si125–F259", "O260–H262"], "formed": ["Si125–O260", "F259–H262"]}, "barrier_eV": {"HSE06": 0.86, "HISS": 0.98, "r²SCAN": 0.89, "r²SCAN+rVV10": 0.89, "RPBE": 0.72}, "reverse_barrier_eV": {"HSE06": 0.83, "HISS": 0.92, "r²SCAN": 0.82, "r²SCAN+rVV10": 0.81, "RPBE": 0.77}, "reaction_energy_eV": {"HSE06": 0.02, "HISS": 0.07, "r²SCAN": 0.07, "r²SCAN+rVV10": 0.08, "RPBE": -0.06}, "eV over the neutral passivated site alone and H₂O in the gas": {"start": {"HSE06": 0.48, "HISS": 0.4, "r²SCAN": 0.2, "r²SCAN+rVV10": -0.02, "RPBE": 0.97}, "top": {"HSE06": 1.33, "HISS": 1.39, "r²SCAN": 1.09, "r²SCAN+rVV10": 0.87, "RPBE": 1.69}, "end": {"HSE06": 0.5, "HISS": 0.47, "r²SCAN": 0.27, "r²SCAN+rVV10": 0.05, "RPBE": 0.91}}, "agreement_of_the_functionals": {"spread_of_the_barrier": "0.26 eV, or 30% of HSE06's barrier", "all_give_the_reaction_energy_one_sign": false}, "paths": {"HSE06": {"distance_along_it_angstrom": [0.0, 1.0, 2.09, 3.43, 4.55, 5.66, 6.76], "uncorrected_energy_eV": [0.0, 0.05, 0.16, 0.3, 0.85, 0.12, 0.02], "lengths_angstrom": {"Si125–F259": [1.63, 1.63, 1.64, 1.67, 2.03, 2.88, 3.46], "Si125–O260": [2.79, 2.63, 2.04, 1.93, 1.83, 1.7, 1.69], "F259–H262": [2.14, 2.25, 2.3, 2.14, 1.27, 0.94, 0.94], "O260–H262": [0.96, 0.96, 0.96, 0.97, 1.1, 1.69, 1.81]}}, "r²SCAN": {"distance_along_it_angstrom": [0.0, 1.0, 2.2, 3.37, 4.41, 5.55, 6.62], "uncorrected_energy_eV": [0.0, 0.08, 0.2, 0.37, 0.89, 0.16, 0.07], "lengths_angstrom": {"Si125–F259": [1.63, 1.63, 1.65, 1.68, 2.04, 2.92, 3.48], "Si125–O260": [2.8, 2.59, 2.0, 1.94, 1.84, 1.7, 1.7], "F259–H262": [2.15, 2.29, 2.27, 2.12, 1.28, 0.95, 0.94], "O260–H262": [0.96, 0.96, 0.97, 0.97, 1.1, 1.7, 1.81]}}}, "hydrogen's_vibrations_in_r²SCAN": {"moving_atoms_with_all_others_held": ["H262"], "harmonic_modes_per_cm": {"start": [425, 1159, 3688], "top": [476, 1160, 2014], "end": [620, 729, 3511]}, "note": "The top's unstable mode needs atoms that are held here, so it isn't among these, and the top's zero-point term keeps a mode too many.", "zero_point_energy_to_add_eV": {"barrier": {"H": -0.101, "D": -0.071}, "reverse_barrier": {"H": -0.075, "D": -0.053}, "reaction_energy": {"H": -0.026, "D": -0.018}}}, "rates": {"about": "Estimates as (kT/h) exp(−barrier/kT), with any zero-point term above, and with no entropy or tunnelling. They are for atoms that already lie as at that end, so the supply of a reactant isn't in them. A barrier under 0.15 eV has none, nor has a path with no top between its ends, or an end that is held or that lies over a dip. The isotope ratio is from the harmonic partition functions of the modes above. An error of 0.1 eV is a factor of 18 at 125 °C, and of 6 at 400 °C.", "forward at 125 °C": {"log10_per_second": {"HSE06": 3.3, "HISS": 1.8, "r²SCAN": 2.9, "r²SCAN+rVV10": 2.9, "RPBE": 5.1}, "spread_in_decades": 3.3, "rate_over_that_with_D_for_every_moving_H": 2.4}, "forward at 400 °C": {"log10_per_second": {"HSE06": 7.5, "HISS": 6.6, "r²SCAN": 7.2, "r²SCAN+rVV10": 7.2, "RPBE": 8.5}, "spread_in_decades": 1.9, "rate_over_that_with_D_for_every_moving_H": 1.6}, "reverse at 125 °C": {"log10_per_second": {"HSE06": 3.4, "HISS": 2.2, "r²SCAN": 3.5, "r²SCAN+rVV10": 3.6, "RPBE": 4.1}, "spread_in_decades": 1.9, "rate_over_that_with_D_for_every_moving_H": 1.9}, "reverse at 400 °C": {"log10_per_second": {"HSE06": 7.5, "HISS": 6.8, "r²SCAN": 7.6, "r²SCAN+rVV10": 7.6, "RPBE": 7.9}, "spread_in_decades": 1.1, "rate_over_that_with_D_for_every_moving_H": 1.5}}, "electrons_in_HSE06": {"gap of Si, eV": 1.13, "start": {"iao_charges": {"F259": -0.55, "O260": -0.76, "H261": 0.38, "H262": 0.39, "Si125": 0.55}}, "top": {"iao_charges": {"F259": -0.58, "O260": -0.69, "H261": 0.42, "H262": 0.42, "Si125": 0.53}}, "end": {"iao_charges": {"F259": -0.5, "O260": -0.81, "H261": 0.41, "H262": 0.46, "Si125": 0.45}}}, "ends_in_HSE06": {"start": [{"atom": "F259", "bonds_angstrom": {"Si125": 1.629}}, {"atom": "O260", "bonds_angstrom": {"H261": 0.959, "H262": 0.959}, "bond_angles_degrees": [104.6]}, {"atom": "H261", "bonds_angstrom": {"O260": 0.959}}, {"atom": "H262", "bonds_angstrom": {"O260": 0.959}}, {"atom": "Si125", "bonds_angstrom": {"F259": 1.629, "Si115": 2.348, "Si114": 2.364, "Si131": 2.397}, "bond_angles_degrees": [90.3, 105.1, 105.9, 111.1, 119.0, 125.9]}], "end": [{"atom": "F259", "bonds_angstrom": {"H262": 0.937}}, {"atom": "O260", "bonds_angstrom": {"H261": 0.962, "Si125": 1.691}, "bond_angles_degrees": [115.3]}, {"atom": "H261", "bonds_angstrom": {"O260": 0.962}}, {"atom": "H262", "bonds_angstrom": {"F259": 0.937}}, {"atom": "Si125", "bonds_angstrom": {"O260": 1.691, "Si115": 2.353, "Si131": 2.403, "Si114": 2.406}, "bond_angles_degrees": [101.4, 103.5, 105.7, 108.6, 112.3, 125.5]}]}, "near_atoms_in_HSE06_angstrom": {"start": {"H262": [1.49, -0.14, 0.37], "O260": [2.06, 0.36, -0.22], "F259": [-0.18, -0.14, -0.96], "H261": [2.7, 0.77, 0.35], "Si125": [-0.15, 1.34, -1.63], "O207": [-1.18, -2.13, 0.73], "O232": [1.26, -2.06, 1.63], "Si148": [0.26, -2.9, 0.65], "O251": [-0.59, 2.42, 1.51], "O180": [1.73, 1.5, 2.34], "Si131": [-0.21, 3.05, 0.06], "Si114": [-1.93, 0.75, -3.06], "O196": [-3.25, -0.9, -0.43], "Si166": [-2.78, -2.15, 0.47], "Si149": [0.32, 2.13, 2.83], "Si124": [1.18, -3.16, -1.57], "O193": [-0.39, 1.01, 3.75], "Si115": [1.63, 1.91, -3.05], "O231": [1.2, 3.82, 0.34], "Si156": [2.93, 0.7, 3.05], "O202": [4.22, 0.97, -1.56], "Si145": [2.19, -2.21, 2.95], "O203": [4.04, 0.47, 1.91], "O183": [-1.26, 4.19, -0.44], "O247": [-3.61, -2.24, 1.85], "Si126": [3.63, 2.43, -1.98], "O225": [-3.84, 2.29, 1.61], "Si129": [4.59, -0.61, -1.69], "O195": [3.52, 3.42, -0.68], "O216": [4.91, -1.0, -0.13], "Si153": [5.34, -0.02, 1.09]}, "top, those over 0.1 Å from the start": {"H262": [0.0, 0.0, 0.0], "O260": [0.86, 0.07, -0.68], "F259": [-1.16, 0.51, 0.02], "H261": [1.72, 0.29, -0.3], "Si125": [-0.1, 1.42, -1.45], "O251": [-0.6, 2.66, 1.63], "O180": [1.71, 1.53, 2.22], "Si131": [-0.19, 3.2, 0.13], "Si114": [-1.84, 0.67, -2.95], "O196": [-3.39, -0.99, -0.45], "O231": [1.2, 3.97, 0.42], "Si156": [2.9, 0.71, 2.95], "O202": [3.86, 0.84, -1.42], "O183": [-1.28, 4.28, -0.39], "O225": [-3.98, 2.11, 1.63], "O216": [4.87, -1.1, -0.15]}, "end, those over 0.1 Å from the start": {"H262": [-0.9, -0.04, 0.75], "O260": [0.34, 0.06, -0.56], "F259": [-1.58, 0.18, 1.36], "H261": [1.16, 0.14, -0.06], "Si125": [-0.06, 1.41, -1.5], "O207": [-1.19, -2.27, 0.6], "O251": [-0.59, 2.68, 1.62], "O180": [1.71, 1.52, 2.2], "Si131": [-0.21, 3.19, 0.11], "Si114": [-1.84, 0.69, -2.95], "O196": [-3.3, -0.98, -0.48], "O193": [-0.31, 1.1, 3.79], "O231": [1.2, 3.95, 0.35], "Si156": [2.9, 0.71, 2.94], "O202": [3.91, 0.84, -1.45], "O183": [-1.3, 4.28, -0.4], "O225": [-3.99, 2.14, 1.63], "O216": [4.87, -1.1, -0.15]}}, "other_routes_in_r²SCAN": ["Its top lies 0.05 eV over the given one's."], "run_times": ["r²SCAN relaxation in our DFT code (258 atoms): 66 s on 16 vCPUs (AMD EPYC).", "r²SCAN single point with a search for lower states in our DFT code, 5 runs (258 to 261 atoms): 119 to 250 s each on 16 vCPUs (AMD EPYC, Intel Xeon).", "sketches of the reaction's routes from a model of springs: 4 s on 2 vCPUs (AMD EPYC).", "searches for saddles and their ends with a learned potential, and not DFT (261 atoms): 103 s on one shared H100.", "r²SCAN single point in our DFT code, 4 runs (261 atoms): 39 to 88 s each on 16 vCPUs (AMD EPYC, Intel Xeon).", "r²SCAN relaxation of a reaction's end in our DFT code, 9 runs (258 to 261 atoms): 101 to 228 s each on 16 vCPUs (AMD EPYC, AMD EPYC 9755, Intel Xeon).", "r²SCAN elastic band in our DFT code, 2 runs (261 atoms): 1,750 to 2,474 s each on 16 vCPUs (Intel Xeon).", "HSE06 relaxation in our DFT code (258 atoms): 20 s on one H100.", "HSE06 single point with a search for lower states in our DFT code (258 atoms): 34 s on one H200.", "HSE06 relaxation of a reaction's end in our DFT code, 3 runs (258 to 261 atoms): 354 to 680 s each on 16 vCPUs (AMD EPYC, Intel Xeon).", "HSE06 elastic band in our DFT code (261 atoms): 1,714 s on 32 vCPUs (AMD EPYC).", "HSE06 single point with a search for lower states in our DFT code, 4 runs (258 to 261 atoms): 650 to 1,515 s each on 32 vCPUs (AMD EPYC, Intel Xeon).", "HISS single point with a search for lower states in our DFT code, 4 runs (258 to 261 atoms): 560 to 1,545 s each on 32 vCPUs (AMD EPYC, Intel Xeon).", "HISS single point with a search for lower states in our DFT code (258 atoms): 60 s on one H200.", "RPBE single point with a search for lower states in our DFT code, 5 runs (258 to 261 atoms): 65 to 442 s each on 16 vCPUs (AMD EPYC, Intel Xeon, Intel Xeon 6975P-C).", "r²SCAN+rVV10 single point with a search for lower states in our DFT code, 5 runs (258 to 261 atoms): 100 to 532 s each on 16 vCPUs (AMD EPYC, AMD EPYC 9755, Intel Xeon, Intel Xeon 6975P-C).", "r²SCAN displacements of hydrogen in our DFT code, 3 runs (261 atoms): 190 to 306 s each on 16 vCPUs (AMD EPYC, Intel Xeon)."]}